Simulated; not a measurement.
{"formula": "Sn2OF2", "space_group": "C2/m", "property": "surface energy and band edges", "of": {"face": "(1 1 0)", "termination": "F, with Sn at 0.42 Å beneath it as cut"}, "method": {"name": "r²SCAN+rVV10 on a slab, with HSE06 for the band edges that are marked so", "program": "dft", "known_error": "In our tests on ten faces, ionisation energies were on average 0.4 eV off in HSE06 and 0.8 in r²SCAN, and up to 1.1 and 1.7 too low (MgO), and seven faces' affinities 0.3 and 0.4 eV off on average, and up to 0.9 and 1.2; the surface energy is untested."}, "notes": ["Layers, chains or molecules can stay where the learned potential left them, with forces under the limit, so the outer atoms' moves are unsure.", "The cut breaks only long contacts, 6.6 Sn–F (2.72 Å) per nm², for the two new faces together.", "The slab is bare and stoichiometric. A learned potential (PET-OMat) chose its cut and starting positions, from which r²SCAN+rVV10 relaxed it, with its middle held. A reconstruction may have been missed.", "The values leave out spin–orbit coupling.", "The remaining notes are on the crystal's structure and ground state.", "The gap in r²SCAN+rVV10 is typically 20 to 30% too narrow, by our tests."], "caution": "The crystal's structure or ground state is in some doubt; see the notes after the results.", "structure": {"cell": {"a": 9.216, "b": 7.872, "c": 5.013, "beta": 97.35}, "sites": [["Sn", "4g", 0, 0.2083, 0], ["Sn", "4i", 0.288, 0, 0.4861], ["O", "4i", 0.1071, 0, 0.1987], ["F", "8j", 0.1768, 0.1816, 0.7046]], "relaxed_in": "r²SCAN+rVV10", "starting_structure": "a measured one from the Crystallography Open Database", "slab": {"atoms": 40, "thickness_A": 23.9, "surface_cell": {"a": 5.01, "b": 6.06, "gamma": 84.4}}}, "values": {"surface_energy_J_per_m2": 0.19, "ionisation_energy_eV": 5.43, "electron_affinity_eV": 2.81, "ionisation_energy_hse06_eV": 5.64, "electron_affinity_hse06_eV": 2.52, "gap_at_face_eV": 2.62, "tensile_surface_stress_averaged_over_directions_N_per_m": 0.1, "outer_atoms_move_out_from_slab_middle_A": {"F": -0.14}}, "ground_state": {"method": "r²SCAN+rVV10", "program": "dft", "energy_above_hull_meV_per_atom": 12, "magnetic_order": "none"}, "notes_on_the_results": {"notes": ["The remaining notes are on the crystal's structure and ground state.", "Learned potentials relaxed some other structures of this formula and put them higher, and DFT didn't calculate them, so one may still be lower."]}, "run_times": {"this_property": ["The learned potential PET-OMat, first guess at the structure, which DFT may not use (10 atoms): 8 s on 4 vCPUs (Intel Xeon).", "The learned potential PET-OMat, screening and relaxations of candidate slabs, 3 runs (at most 128 atoms): from 81 s (1 face) to 2.6 min (12 faces) on 16 vCPUs, summing to 6.0 min.", "r²SCAN+rVV10 relaxation in a fixed cell, 6 runs (cell with vacuum): from 19 s (40 atoms, 12 k-points, 2 steps) to 38 s (50 atoms, 8 k-points, 6 steps) on 16 vCPUs (AMD EPYC), summing to 2.8 min.", "r²SCAN+rVV10 single point, 6 runs (cell with vacuum): from 14 s (30 atoms, 16 k-points) to 29 s (50 atoms, 12 k-points) on 16 vCPUs (AMD EPYC), summing to 1.8 min.", "r²SCAN+rVV10 single point, 6 runs: from 8 s (10 atoms, 72 k-points) to 31 s (30 atoms, 6 k-points, cell with vacuum) on 4 vCPUs (AMD EPYC), summing to 1.9 min.", "r²SCAN+rVV10 single point with band energies, 3 runs (cell with vacuum): from 37 s (50 atoms, 12 k-points, bands at 22 k-points) to 43 s (40 atoms, 16 k-points, bands at 29 k-points) on 16 vCPUs (AMD EPYC), summing to 2.0 min.", "r²SCAN+rVV10 single point with band energies, 2 runs (10 atoms, bands at 1 k-point): 6 s (54 k-points) and 6 s (50 k-points) on 4 vCPUs (AMD EPYC).", "HSE06 single point with band energies (10 atoms, 54 k-points, bands at 4 k-points): 20 s on 16 vCPUs (AMD EPYC).", "HSE06 single point, 3 runs (30 atoms, 6 k-points, cell with vacuum): 3.4 to 4.2 min each on 16 vCPUs (AMD EPYC), summing to 12 min.", "Together these used 6.6 vCPU-hours.", "These runs were for 3 cuts of its faces together."]}}